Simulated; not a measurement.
{"formula": "C10H10CuN6O6", "space_group": "P-1", "property": "magnetic ordering temperature, exchange couplings and magnons", "method": {"name": "r²SCAN+rVV10 fit to collinear orders' energies, with a classical Monte Carlo", "program": "The DFT code and UppASD 6.0.2", "known_error": "Our tests had too few crystals with such spins to give its error."}, "notes": ["These values belong to the calculated collinear order, which may well not be the real one, and another order would have others.", "The couplings are from the energies of collinear orders, with the relaxed crystal held. 14 runs were made, in cells of up to 66 atoms. The k-meshes have 16 to 18 points.", "The Curie–Weiss temperature is much rougher than an ordering temperature, and can have the wrong sign where couplings compete.", "With the same couplings, quantum spins S would have mean-field and Curie–Weiss temperatures (S + 1)/S times as large as these classical ones.", "The remaining notes are on the crystal's structure and ground state.", "Without a U, the gap in r²SCAN+rVV10 of a compound with moments on an open d shell can be several times too narrow.", "r²SCAN+rVV10 can choose the wrong magnetic order, or give one to a crystal that really has none."], "caution": "Some of these results are doubtful; see the notes after them.", "values": {"curie_temperature_K": null}, "structure": {"cell": {"a": 5.801, "b": 7.088, "c": 9.143, "alpha": 82.81, "beta": 82.81, "gamma": 68.45}, "sites": [["Cu", "1a", 0, 0, 0], ["C", "2i", 0.0056, 0.4301, 0.5678], ["C", "2i", 0.1259, 0.3032, 0.8078], ["C", "2i", 0.1132, 0.824, 0.3067], ["C", "2i", 0.1365, 0.4336, 0.6839], ["C", "2i", 0.2413, 0.9715, 0.304], ["O", "2i", 0.1574, 0.7496, 0.8936], ["O", "2i", 0.4584, 0.8267, 0.9566], ["O", "2i", 0.4597, 0.4386, 0.1657], ["N", "2i", -0.0038, 0.8256, 0.1873], ["N", "2i", 0.1169, 0.6982, 0.4273], ["N", "2i", 0.3942, 0.7094, 0.8944], ["H", "2i", 0.1039, 0.1215, 0.3256], ["H", "2i", 0.2171, 0.2998, 0.9053], ["H", "2i", 0.2391, 0.5341, 0.6796], ["H", "2i", 0.3396, 0.9876, 0.1963], ["H", "2i", 0.37, 0.9222, 0.3901]], "relaxed_in": "r²SCAN+rVV10", "starting_structure": "a measured one from the Crystallography Open Database"}, "ground_state": {"method": "r²SCAN+rVV10", "program": "dft", "energy_above_hull_meV_per_atom": 442, "magnetic_order": "ferromagnetic", "kind_of_order_is_decided_in_this_method": false}, "notes_on_the_results": {"notes": ["The fit is too poor for any of the figures below to be given as a value. Such a misfit comes from couplings of more than two spins, from orbitals that are filled differently in different orders, or from longer couplings than could be fitted.", "They are fitted to E = −Σ J e·e over pairs of unit vectors, so a positive J favours parallel spins. There are 4 couplings, out to 9.1 Å, which take in those of longer bonds. Of the couplings, 3 are too small to tell from none, and taken as none. The fit misses the energies by 0.08 meV per spin, where those energies span 0.22 meV per spin. The spins are Cu 1.0 μB, by the orders' net moments.", "The chief couplings in meV, each with the first atom's number of such neighbours: Cu–Cu −0.05 (2 at 7.09 Å).", "All of one atom's couplings add up to: Cu −0.10 meV.", "Cooled in UppASD, the model ends in a spiral or canted state, 0.10 meV per spin below this order. In that state the Cu–Cu pairs at 7.09 Å that are parallel in this order have a mean cosine of −1.00. The gain is under twice what the fit misses its own energies by, so it doesn't show which state is really lower.", "In a classical Monte Carlo (UppASD) it is disordered even at a twenty-fifth of the 0.38 K of mean field, so no ordering temperature or magnons are given. Its couplings of over a twentieth of the strongest join the spins only into chains. The Curie–Weiss temperature is −0.38 K.", "The remaining notes are on the crystal's structure and ground state.", "Its volume ends 11% smaller than in the measured structure from which it began. The calculation leaves out thermal and zero-point expansion.", "The magnetic order is undecided, since the lowest states are too close to rank with confidence."]}, "run_times": {"this_property": ["r²SCAN+rVV10 single point, 14 runs (66 atoms, spin-polarised): from 14 s (16 k-points) to 43 s (18 k-points) on 16 vCPUs, summing to 4.7 min.", "UppASD, classical Heisenberg Monte Carlo temperature scan with the model's ground state (1 spin and 1 coupling per cell, supercells of some thousands of spins): 12 s on 16 vCPUs (Intel Xeon).", "Together these used 79 vCPU-minutes."]}}